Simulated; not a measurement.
{"formula": "InVO2", "space_group": "C2/m", "property": "Bader charges", "method": {"name": "r²SCAN+U (U = 1 eV on V), with Bader's analysis of the density", "program": "our DFT code", "known_error": "In our tests on over 100 crystals, our DFT code's and VASP's mean charges of an element differed by 0.01 e in the median, and by about 0.3 e at most, in perchlorates, where our DFT code's match a calculation with all the electrons."}, "notes": ["A Bader charge is not an oxidation state: in a salt it's usually smaller, and in an alloy it also counts how the atoms share the space.", "Our own script averages the atoms' charges, and gives any maximum of the density on a bond between two like atoms of a non-metal or metalloid to those atoms.", "Electrons between the atoms, as in an electride, count as an atom's unless the density has a maximum there.", "The remaining notes are on the crystal's structure and ground state.", "r²SCAN+U can choose the wrong magnetic order, or give one to a crystal that really has none.", "With a U, an order of the d orbitals can distort a crystal far more than it really does."], "caution": "The crystal's structure or ground state is in some doubt; see the notes after the results.", "structure": {"cell": {"a": 5.282, "b": 2.987, "c": 6.779, "beta": 103.67}, "sites": [["In", "2a", 0, 0, 0], ["V", "2d", 0, 0.5, 0.5], ["O", "4i", 0.1122, 0, 0.3421]], "relaxed_in": "r²SCAN+U (U = 1 eV on V)", "starting_structure": "a calculated one from the Alexandria database"}, "values": {"mean_charges_e": {"In": 0.67, "V": 1.94, "O": -1.3}, "mean_basin_volumes_Å3": {"In": 19.6, "V": 7.9, "O": 12.2}}, "ground_state": {"method": "r²SCAN+U", "program": "our DFT code", "energy_above_hull_meV_per_atom": 47, "magnetic_order": "antiferromagnetic", "kind_of_order_is_decided_in_this_method": false}, "notes_on_the_results": {"notes": ["The remaining notes are on the crystal's structure and ground state.", "The crystal's relaxation began in space group R-3m with 4 atoms in the primitive cell, and didn't keep that symmetry.", "The magnetic order is undecided, since the states that were compared may fill their orbitals differently.", "Against the structure on which the magnetic orders were first compared, the lowest one's relaxation strains the crystal by up to 1.8%.", "The crystal comes out as a metal with its U, which suits insulators: a U favours moments, and an order of charges or orbitals that would open a gap can be missed."]}, "run_times": {"this_property": ["Our DFT code, r²SCAN+U single point with Bader charges (8 atoms, 864 k-points, spin-polarised): 12 s on 16 vCPUs (AMD EPYC)."]}}